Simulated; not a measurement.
{"formula": "FeCo3", "space_group": "I4/mmm", "property": "electric field gradients and quadrupole couplings", "method": {"name": "r²SCAN", "program": "dft", "known_error": "In our tests on 74 crystals, none a known magnet or with a U, 83 quadrupole couplings lay typically 10% from the measured ones, but small ones can be far off, and in four salts with nearly degenerate d orbitals Fe's Mössbauer splittings were mostly 1.6 to 3 times too large."}, "notes": ["The gradients are for atoms at rest. Vzz is the tensor's principal value of largest size. A coupling is the size of eQVzz/h, for the isotope's tabulated quadrupole moment Q (Stone, IAEA, INDC(NDS)-0833, 2021). A site's number counts its element's sites in the structure's order.", "The gradients are those of the magnetic state, whose order, uneven filling of the orbitals or slight distortion can give a site a gradient or an asymmetry that the structure's symmetry forbids. Where it makes a site's atoms differ, the largest is given. An NQR line leaves out the hyperfine field of that order, which would split it.", "The remaining notes are on the crystal's structure and ground state.", "r²SCAN puts the magnetic metals Cr, Fe and Co too low in energy beside many of their compounds, so one that has been made can seem unstable, most of all where that element is among its competing phases.", "r²SCAN can give a metal moments that are too large, or that the real one lacks, and can choose the wrong order."], "caution": "Some of these results are doubtful; see the notes after them.", "values": {"sites": {"Fe": {"Vzz_1e21_V_per_m2": -0.5, "asymmetry": 0.0}, "Co1": {"Vzz_1e21_V_per_m2": 3.04, "asymmetry": 0.0, "Vzz_axis": "along c", "isotope": "59Co", "quadrupole_coupling_size_MHz": 30.9, "highest_NQR_line_MHz": 6.62}, "Co2": {"Vzz_1e21_V_per_m2": -1.0, "asymmetry": 0.0, "Vzz_axis": "along c", "isotope": "59Co", "quadrupole_coupling_size_MHz": 10.1, "highest_NQR_line_MHz": 2.17}}}, "structure": {"cell": {"a": 3.549, "c": 7.016}, "sites": [["Fe", "2a", 0, 0, 0], ["Co", "2b", 0, 0, 0.5], ["Co", "4d", 0, 0.5, 0.25]], "relaxed_in": "r²SCAN", "starting_structure": "a calculated one from the Alexandria database"}, "ground_state": {"method": "r²SCAN", "program": "dft", "energy_above_hull_meV_per_atom": 108, "magnetic_order": "ferromagnetic"}, "notes_on_the_results": {"notes": ["By Löwdin's projections, Co1's d orbitals hold 7.76 electrons, and dxy + dx²−y² − (dxz + dyz)/2 − dz² is +0.11, with z along the axis of Vzz; Co2's d orbitals hold 7.78 electrons, and dxy + dx²−y² − (dxz + dyz)/2 − dz² is −0.04, with z along the axis of Vzz. These counts move charge from anions to cations, so they compare only between sites with like neighbours, and to about 0.03 electron. A positive imbalance makes Vzz more positive, but uneven p orbitals, which aren't counted, often outweigh it.", "At Fe, a coarser mesh of k-points may change the gradient by up to a quarter, or by 0.04 × 10²¹ V/m² where it is small.", "The remaining notes are on the crystal's structure and ground state.", "Another structure of this formula, one from the Materials Project in space group Pm-3m, lies 11 meV per atom below the crystal."]}, "run_times": {"this_property": ["r²SCAN single point with electric field gradients, 2 runs (4 atoms, spin-polarised): 37 s (9,216 k-points) and 89 s (23,328 k-points) on 16 vCPUs (AMD EPYC).", "r²SCAN single point (4 atoms, 4,800 k-points, spin-polarised): 85 s on 4 vCPUs (AMD EPYC).", "Together these used 39 vCPU-minutes."]}}